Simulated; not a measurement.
{"formula": "NaMnGe2O6", "space_group": "C2/c", "property": "dielectric response", "method": {"name": "r²SCAN+U (U = 1.7 eV on Mn) finite displacements for the vibrations and the Born charges, by forces and Berry phases, and HSE06 perturbation theory for the electronic permittivity, at 0 K, in its magnetic order", "program": "dft", "known_error": "In our tests of this method on magnetic insulators in which HSE06 gave a value, most of them with a U, the electronic permittivity was typically 5% from the measured one (12 crystals, whose mean errors reached 10%), and the static one typically 7% (15, many measured at room temperature, whose mean errors reached 21%)."}, "notes": ["Perturbation theory here doesn't take r²SCAN with spin, so the electronic permittivity is HSE06's, on the same structure.", "The indices and the reflectance, at normal incidence, hold well below the gap and above the vibrations, and the polarisability is by Clausius and Mossotti's relation. A single permittivity is a mean over directions, and the single index and the reflectance follow from the mean electronic permittivity. The principal indices are listed lowest first, and the birefringence is their spread.", "Tensors have x along a and y in the plane of a and b, and a Born tensor is that of the atom at its site's listed position, with a row for each direction of the field. An element's sites are numbered in the structure's order.", "The listed frequencies are harmonic, at Γ and transverse, with each degenerate set given once. Stability away from Γ wasn't calculated.", "The remaining notes are on the crystal's structure and ground state.", "In our tests on oxides, the gap in r²SCAN with a U missed measured ones by 0.5 eV on average, and was about as often too wide as too narrow.", "r²SCAN+U can choose the wrong magnetic order, or give one to a crystal that really has none."], "caution": "Some of these results are doubtful; see the notes after them.", "structure": {"cell": {"a": 9.854, "b": 8.716, "c": 5.597, "beta": 104.77}, "sites": [["Na", "4e", 0, 0.1967, 0.25], ["Mn", "4e", 0, 0.588, 0.25], ["Ge", "8f", 0.2083, 0.0932, 0.7564], ["O", "8f", 0.1092, 0.419, 0.1535], ["O", "8f", 0.1353, 0.0148, 0.9856], ["O", "8f", 0.1379, 0.2743, 0.6847]], "relaxed_in": "r²SCAN+U (U = 1.7 eV on Mn)", "starting_structure": "a calculated one from the Materials Project"}, "values": {"static_permittivity": 9.04, "electronic_permittivity": 3.54, "ionic_permittivity": 5.5, "refractive_index": 1.88, "principal_refractive_indices": [1.798, 1.911, 1.93], "birefringence": 0.132, "reflectance_below_the_gap": 0.093, "electronic_polarisability_Å3_per_formula_unit": 12.7, "static_permittivity_tensor": [[8.71, 0, 0.14], [0, 8.33, 0], [0.14, 0, 10.1]], "electronic_permittivity_tensor": [[3.72, 0, -0.07], [0, 3.65, 0], [-0.07, 0, 3.24]], "born_charges_e": [{"site": "Na", "mean": 1.12, "tensor": [[1.08, 0, -0.02], [0, 1.17, 0], [0.04, 0, 1.11]]}, {"site": "Mn", "mean": 3.36, "tensor": [[3.77, 0, -0.45], [0, 3.58, 0], [-0.06, 0, 2.73]]}, {"site": "Ge", "mean": 3.62, "tensor": [[3.58, -0.87, 0.16], [-0.55, 3.71, -0.36], [-0.23, 0.08, 3.58]]}, {"site": "O1", "mean": -1.96, "tensor": [[-2.4, 0.75, -0.18], [0.76, -1.72, -0.18], [-0.02, -0.28, -1.75]]}, {"site": "O2", "mean": -1.91, "tensor": [[-1.55, -0.21, 0.25], [-0.15, -1.7, 0.71], [0.29, 0.78, -2.48]]}, {"site": "O3", "mean": -2.0, "tensor": [[-2.05, 1.25, 0.01], [1.16, -2.67, 0.05], [-0.02, 0.04, -1.27]]}], "infrared_active_frequencies_cm-1": [112, 146, 170, 170, 198, 204, 224, 228, 242, 244, 275, 291, 300, 350, 366, 391, 406, 434, 467, 495, 500, 727, 752, 795, 807, 814, 903], "permittivity_that_each_adds": [0.02, 0.2, 0.5, 0.12, 0.2, 0.18, 0.01, 0.23, 0.17, 0.04, 1.27, 0.01, 0.08, 0.38, 0.03, 0.03, 0.13, 0.37, 0.43, 0.14, 0.01, 0.37, 0.04, 0.19, 0.26, 0.06, 0.01], "other_optical_frequencies_cm-1": [90, 112, 112, 127, 133, 161, 170, 181, 214, 233, 247, 253, 269, 278, 292, 312, 340, 365, 400, 442, 450, 465, 532, 548, 734, 770, 773, 803, 862, 905], "highest_polar_longitudinal_frequency_cm-1": 934}, "ground_state": {"method": "r²SCAN+U", "program": "dft", "energy_above_hull_meV_per_atom": 3, "magnetic_order": "ferromagnetic"}, "notes_on_the_results": {"notes": ["Of the 5.50 that the ions add to the mean permittivity, 1.27 comes from the vibration at 275 cm⁻¹ (kinetic energy 57% O, 23% Mn and 20% Ge) and 0.50 from that at 170 cm⁻¹ (67% Na and 25% O). The lowest vibration that adds 0.1 or more is at 146 cm⁻¹ (53% Na, 22% O and 16% Mn), and adds 0.20. The polar vibrations' mean frequency, weighted by what each adds and taken over inverse squares, is 267 cm⁻¹.", "The lowest optical vibration's kinetic energy is 50% Ge and 48% O, and the highest one's 97% O.", "Where the gap without exact exchange is narrow or closed, as it is here, HSE06's electronic permittivity can be far off.", "The structure's symmetry forbids piezoelectricity.", "For comparison, the crystal was relaxed again and calculated wholly in PBEsol, with a U of 3.9 eV on Mn. Its volume there is 0.4% larger. Its gap on the k-mesh is then 1.00 eV. That gives a mean electronic permittivity of 4.34 and a static one of 10.2, with the lowest vibration at 83 cm⁻¹. That relaxation, and any run in PBEsol with phonons or Berry phases, count in this record's times, but not in its values."]}, "run_times": {"this_property": ["r²SCAN+U finite-difference Γ-point phonons with their ground state (20 atoms, 108 k-points, spin-polarised): 7.4 min on 16 vCPUs (AMD EPYC).", "r²SCAN+U single point with Berry-phase polarisation, 31 runs (20 atoms, 252 k-points, spin-polarised): 24 to 75 s each on 16 vCPUs (AMD EPYC), summing to 28 min.", "HSE06 single point (20 atoms, 40 k-points, spin-polarised): 3.0 min on 16 vCPUs (AMD EPYC).", "HSE06 DFPT permittivity and Born charges with their ground state (20 atoms, 40 k-points, further k-points of its own for the field's response, spin-polarised): 6.8 min on 32 vCPUs (Intel Xeon).", "PBEsol+U single point, 4 runs (20 atoms, spin-polarised): from 8 s (30 k-points, light settings) to 14 s (48 k-points) on 4 vCPUs (AMD EPYC), summing to 44 s.", "PBEsol+U single point (20 atoms, 180 k-points, spin-polarised): 16 s on 16 vCPUs (AMD EPYC).", "PBEsol+U search for the lowest filling of the orbitals, 2 runs (20 atoms, 12 k-points, spin-polarised, light settings): 10 to 13 s each on 4 vCPUs (Intel Xeon).", "PBEsol+U relaxation (20 atoms, 48 k-points, spin-polarised, 7 steps): 12 s on 16 vCPUs (AMD EPYC).", "PBEsol+U single point with band energies, 2 runs (20 atoms, 180 k-points, spin-polarised): 12 s (bands at 5 k-points) and 14 s (bands at 78 k-points) on 16 vCPUs (AMD EPYC).", "PBEsol+U DFPT Γ-point phonons, permittivity and Born charges with their ground state (20 atoms, 108 k-points, further k-points of its own for the field's response, spin-polarised): 1.9 min on 16 vCPUs (AMD EPYC).", "Together these used 15 vCPU-hours."]}}